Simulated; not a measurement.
{"formula": "TlCu(SeO4)(OH)", "space_group": "P2_1/m", "property": "a calculation that gave no result", "of": {"calculation": "magnetocrystalline anisotropy", "settings": {"functional": "r2SCAN", "self-consistent": false}}, "method": {"name": "magnetocrystalline anisotropy, for the crystal as relaxed in r²SCAN+U (U = 3 eV on Cu)", "program": "dft"}, "notes": ["The remaining notes are on the crystal's structure and ground state.", "In our tests on ten oxides and oxychlorides of divalent Cu, the gap in r²SCAN with a U missed measured ones by 0.4 eV on average, and was from 1.0 too narrow to 0.4 too wide.", "r²SCAN+U can choose the wrong magnetic order, or give one to a crystal that really has none.", "Where Cu is beyond divalent, the gap and the moments can be false: r²SCAN with a U gave both to LaCuO₃, whose films are paramagnetic metals (Wang et al., arXiv:2504.07369, 2025)."], "structure": {"cell": {"a": 4.572, "b": 5.954, "c": 9.089, "beta": 94.18}, "sites": [["Tl", "2e", 0.0938, 0.25, 0.3839], ["Cu", "2a", 0, 0, 0], ["H", "2e", 0.4011, 0.25, 0.1008], ["Se", "2e", 0.4825, 0.25, 0.7724], ["O", "2e", 0.1887, 0.25, 0.1006], ["O", "2e", 0.6577, 0.25, 0.6223], ["O", "2e", 0.7264, 0.25, 0.9233], ["O", "4f", 0.2869, 0.0209, 0.7878]], "relaxed_in": "r²SCAN+U (U = 3 eV on Cu)", "starting_structure": "a measured one from the Crystallography Open Database"}, "ground_state": {"method": "r²SCAN+U", "program": "dft", "energy_above_hull_meV_per_atom": 0, "magnetic_order": "antiferromagnetic"}, "notes_on_the_results": {"notes": ["The anisotropy is not settled, since second variation couldn't be solved, and self-consistent runs alone aren't made for an order of so low a symmetry. The finest k-mesh has 40 points, with a smearing of 0.05 eV."]}, "run_times": {"this_calculation": ["r²SCAN single point with force-theorem magnetic anisotropy, stopped by an error (18 atoms, 40 k-points, spin-polarised): 34 s on 16 vCPUs (AMD EPYC).", "r²SCAN single point (18 atoms, 40 k-points, spin-polarised): 16 s on 16 vCPUs (AMD EPYC).", "pymatgen, Ewald sums of magnetic dipoles: 1 s on 4 vCPUs (AMD EPYC).", "Together these used 13 vCPU-minutes."]}}